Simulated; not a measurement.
{"formula": "YSc2Mg2", "space_group": "Cmcm", "property": "magnetic moments under pressure", "method": {"name": "r²SCAN, from cells of slightly less and more volume with the shape and atoms relaxed, at 0 K", "program": "dft", "known_error": "In our tests of r²SCAN on three strongly magnetic metals, the net moment's fall with pressure was within 12% of the measured one in two of them, but three times too small in YFe₂, and in 29 crystals whose d ln m/d ln V was 1 or more, another meta-GGA found no magnetic order in half, and typically differed by a factor of two in the rest."}, "caution": "The crystal's structure or ground state is in some doubt; see the notes after the results.", "values": {"log_moment_slope_with_log_volume": 0.32, "hydrostatic_bulk_modulus_GPa": 48.3}, "structure": {"cell": {"a": 3.543, "b": 26.965, "c": 5.315}, "sites": [["Y", "4c", 0, 0.1541, 0.25], ["Sc", "4c", 0, 0.7633, 0.25], ["Sc", "4c", 0, 0.9552, 0.25], ["Mg", "4c", 0, 0.3604, 0.25], ["Mg", "4c", 0, 0.5505, 0.25]], "relaxed_in": "r²SCAN", "starting_structure": "a calculated one from the Alexandria database"}, "ground_state": {"method": "r²SCAN", "program": "dft", "energy_above_hull_meV_per_atom": 34, "magnetic_order": "ferromagnetic", "kind_of_order_is_decided_in_this_method": false}, "notes_on_the_results": {"notes": ["With 2% less and more volume (steps of 0.02 in ln V), and the shape and atoms relaxed, in the same magnetic order, the pressure changes by +1.00 and −0.93 GPa, which is a bulk modulus of 48.3 GPa. Each 1% of volume changes a by 0.30%, b by 0.36% and c by 0.34%.", "The integral of the spin density's size, which is 0.26 μB per atom, changes by −0.72% when squeezed and by +0.55% when stretched, so d ln m/d ln V is 0.32. The net moment changes by −0.009 and +0.007 μB per formula unit.", "The remaining notes are on the crystal's structure and ground state.", "The magnetic order is undecided, since the lowest states are too close to rank with confidence. DFT often gives a metal weak moments that the real one lacks, so this one's may not be real."]}, "run_times": {"this_property": ["r²SCAN relaxation in a fixed cell, 8 runs (10 atoms, 450 k-points, spin-polarised): from 29 s (2 steps) to 2.5 min (4 steps) on 16 vCPUs, summing to 11 min."]}}